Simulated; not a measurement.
{"material": "amorphous Hf₅₀Zr₃₄Al₁₆ oxynitride with 23% N", "nominal_atomic_percent": {"Al": 5.88, "Hf": 18.37, "N": 14.55, "O": 48.71, "Zr": 12.49}, "how_its_cells_were_made": "The learned potential PET-MAD-S 1.6 cooled 6 melts of about 98 atoms (starting temperature 4200 to 4400 K) at 92 to 290 K/ps, with its pressure corrected to DFT's, to 45% of their starting temperature, and then to 300 K in a few ps. VASP, in r²SCAN+rVV10 without spin, then relaxed each glass's atoms and volume at 0 K. Springs kept the hot anions from pairing. So fast a quench leaves more disorder than a real glass has, and the composition may really crystallise or unmix.", "cell": "Number 4 of 6. One cell's values scatter about the glass's.", "atoms_in_the_cell": {"Al": 6, "Hf": 18, "N": 14, "O": 48, "Zr": 12}, "structure": {"method": "A learned potential's quench, last relaxed in r²SCAN+rVV10 by our DFT code.", "cubic_cell_side_angstrom": 10.663, "positions_angstrom": {"Al": [[8.86, 10.06, 6.85], [9.58, 5.07, 7.74], [2.69, 7.32, 3.93], [5.44, 4.48, 9.71], [7.9, 2.71, 10.59], [5.55, 7.41, 9.67]], "Hf": [[6.46, 10.37, 9.82], [9.05, 0.31, 1.52], [10.21, 9.2, 3.88], [7.29, 4.53, 5.3], [7.43, 2.17, 7.4], [9.95, 5.29, 0.32], [1.56, 3.81, 6.33], [0.02, 5.74, 3.79], [8.72, 7.73, 9.02], [4.85, 6.12, 6.87], [0.07, 2.56, 9.49], [1.41, 7.89, 0.98], [0.46, 7.96, 6.68], [1.26, 0.69, 6.19], [6.5, 5.36, 1.64], [4.95, 2.25, 1.52], [1.65, 1.98, 3.4], [5.91, 9.65, 6.78]], "N": [[8.0, 9.06, 10.63], [9.86, 9.1, 8.12], [0.52, 4.18, 8.1], [2.77, 2.04, 7.0], [6.4, 3.56, 0.43], [7.69, 2.14, 5.31], [1.02, 7.8, 4.51], [8.23, 9.64, 2.94], [0.46, 2.37, 5.22], [7.61, 9.33, 5.66], [6.49, 7.48, 2.18], [7.41, 0.17, 7.93], [3.69, 3.86, 9.73], [10.34, 10.03, 5.69]], "O": [[1.82, 9.71, 7.44], [4.64, 10.31, 8.38], [4.11, 6.62, 4.78], [1.04, 4.22, 10.54], [5.54, 0.23, 2.07], [10.6, 9.1, 1.8], [9.01, 4.48, 4.12], [10.56, 0.91, 2.94], [8.44, 5.78, 1.49], [3.11, 5.04, 7.07], [4.41, 4.51, 1.92], [10.25, 0.72, 10.58], [1.72, 7.2, 8.01], [2.46, 6.31, 0.23], [5.26, 4.18, 5.7], [1.99, 9.11, 10.14], [5.54, 9.16, 4.01], [6.34, 5.04, 3.57], [9.16, 7.3, 3.79], [5.36, 0.48, 5.6], [9.46, 3.3, 0.5], [2.43, 5.68, 3.22], [0.66, 5.4, 5.58], [5.46, 2.35, 7.66], [2.47, 0.59, 4.55], [1.84, 1.45, 9.63], [5.95, 5.12, 8.17], [3.03, 8.24, 2.39], [5.03, 8.84, 10.57], [9.58, 6.75, 7.17], [2.95, 3.36, 4.59], [6.69, 8.13, 8.51], [8.38, 4.15, 6.91], [0.71, 3.8, 2.8], [10.66, 1.14, 7.9], [6.74, 6.43, 5.8], [4.1, 6.86, 8.8], [8.61, 2.63, 8.96], [5.26, 2.27, 3.57], [0.44, 6.2, 1.81], [8.05, 1.66, 2.69], [4.95, 1.17, 10.42], [5.7, 6.03, 10.61], [7.59, 1.01, 0.22], [8.86, 5.6, 9.31], [10.21, 7.39, 10.49], [4.47, 8.23, 6.77], [2.89, 2.44, 1.8]], "Zr": [[3.68, 1.92, 8.96], [5.0, 8.91, 2.06], [2.3, 4.53, 1.47], [4.27, 4.78, 3.94], [3.28, 8.74, 8.45], [0.5, 10.28, 9.22], [9.36, 2.47, 4.11], [6.66, 0.49, 3.89], [4.39, 2.21, 5.76], [2.33, 5.32, 9.02], [7.11, 7.86, 4.34], [8.5, 7.98, 1.56]]}}, "density": {"method": "The volume that VASP's r²SCAN+rVV10 gave after the learned potential's quench.", "known_error": "It was 4% from the measured density (root mean square) in 45 oxide glasses and dense films.", "g_per_cm3": 7.44}, "thermal_conductivity": {"method": "Calculated by the harmonic theory of Allen and Feldman, in r²SCAN+rVV10 without spin, by our plane-wave PAW DFT code. That relaxed the cell's atoms again at its volume, to 0.003 eV/Å, and found its force constants by perturbation theory, at 500 eV and Γ. They were interpolated to 4×4×4 wavevectors, with the long-ranged forces of the Born charges. A mode's diffusivity sums its couplings to the others by the heat flux, and we gave that sum's delta function a Gaussian's standard deviation of 1.2 meV, which is four spacings of the lower half of the modes. The modes have Bose–Einstein statistics, and the structure is frozen at every temperature. Anharmonicity, the long free paths of sound waves, any electrons' heat and a film's interfaces are left out.", "known_error": "It usually reads low, and it failed its check on films. For about 55 bulk oxide glasses at room temperature, it gave a median 0.8 of the measured value, and 0.65 to 1.1 for eight in ten. About a quarter of those were measured as diffusivities, which we multiplied by our own heat capacities. For 19 oxide and nitride films the median was 0.8 too, but that range was 0.5 to 1.6, and it predicted the changes between one laboratory's films no better than assuming none. In–Zn and In–Ga–Zn oxides read 0.45 to 0.75, and no oxide of Hf or Zr could be checked. Other temperatures are nearly unchecked, and the cold values can be much lower still, as Si₃N₄'s was at 100 K.", "at_300_k_w_per_m_k": 0.842, "along_x_y_and_z_at_300_k_w_per_m_k": [0.785, 0.841, 0.9], "by_temperature_w_per_m_k": {"100 K": 0.4, "150 K": 0.562, "200 K": 0.685, "250 K": 0.776, "300 K": 0.842, "400 K": 0.925, "500 K": 0.972, "600 K": 1.0}}, "dielectric_response": {"method": "Perturbation theory in r²SCAN+rVV10 by our DFT code, on a shifted 2×2×2 mesh, with the ions' part from the harmonic modes at Γ. One soft mode can dominate that part in a cell.", "known_error": "These weren't themselves checked against measurements. In 356 oxide cells both constants were a median 2% above those of a method in VASP, whose static constant erred by about 25% against measured oxides. That one was 1.6 to 1.8 times too high for five of nine films with much La or Zr, and only 0.4 to 0.6 of the four highest measured constants, those of Nb₂O₅, SrTa₂O₆, LaLuO₃ and a bismuth borate.", "electronic_dielectric_constant": 4.98, "static_dielectric_constant": 25.9, "mean_born_charges_e": {"Al": 2.93, "Hf": 4.99, "N": -3.08, "O": -2.56, "Zr": 4.89}}, "notes_on_the_results": {"remarks": ["1 of the 6 melts showed Bragg peaks at first, and ended amorphous only when cooled again, faster."]}, "run_times": ["r²SCAN+rVV10 relaxation, perturbation theory with a field and Allen–Feldman sums in our DFT code (98 atoms): 677 s on 16 vCPUs (AMD EPYC)."]}